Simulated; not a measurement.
{"formula": "C8H11N9O5", "space_group": "P2_1/m", "property": "Bader charges", "method": {"name": "r²SCAN+rVV10, with Bader's analysis of the density", "program": "our DFT code", "known_error": "In our tests on over 100 crystals, our DFT code's and VASP's mean charges of an element differed by 0.01 e in the median, and by about 0.3 e at most, in perchlorates, where our DFT code's match a calculation with all the electrons."}, "notes": ["Sites are numbered by element in the order of the structure's list, and are given only where an element's atoms differ by 0.05 e or more.", "A Bader charge is not an oxidation state: in a salt it's usually smaller, and in an alloy it also counts how the atoms share the space.", "Our own script averages the atoms' charges, and gives any maximum of the density on a bond between two like atoms of a non-metal or metalloid to those atoms.", "The remaining notes are on the crystal's structure and ground state.", "In a crystal of molecules, the gap in r²SCAN+rVV10 was typically 35 to 45% narrower than by G₀W₀ in our tests."], "structure": {"cell": {"a": 8.928, "b": 6.212, "c": 11.542, "beta": 94.45}, "sites": [["C", "2e", 0.0186, 0.25, 0.4208], ["C", "2e", 0.1236, 0.25, 0.21], ["C", "2e", 0.1765, 0.25, 0.095], ["C", "2e", 0.2175, 0.25, 0.3136], ["C", "2e", 0.797, 0.25, 0.4652], ["C", "2e", 0.9679, 0.25, 0.2128], ["C", "4f", 0.4427, 0.0527, 0.8186], ["H", "2e", -0.0118, 0.25, 0.801], ["H", "2e", 0.0065, 0.25, 0.6664], ["H", "2e", 0.2531, 0.25, 0.7977], ["H", "2e", 0.3384, 0.25, 0.3085], ["H", "2e", 0.337, 0.25, 0.9309], ["H", "4f", 0.3806, 0.5853, 0.8469], ["H", "4f", 0.4551, 0.0426, 0.7257], ["H", "4f", 0.4473, 0.5613, 0.1341], ["O", "2e", 0.0613, 0.25, 0.7431], ["O", "2e", 0.3113, 0.25, 0.0765], ["O", "2e", 0.5437, 0.25, 0.4863], ["O", "2e", 0.6987, 0.25, 0.6414], ["O", "2e", 0.8369, 0.25, 0.9317], ["N", "2e", 0.0713, 0.25, 0.0015], ["N", "2e", 0.168, 0.25, 0.4185], ["N", "2e", 0.3581, 0.25, 0.8431], ["N", "2e", 0.6694, 0.25, 0.5361], ["N", "2e", 0.7755, 0.25, 0.3508], ["N", "2e", 0.8665, 0.25, 0.1223], ["N", "2e", 0.9188, 0.25, 0.3223], ["N", "2e", 0.9271, 0.25, 0.0196], ["N", "2e", 0.938, 0.25, 0.5134]], "relaxed_in": "r²SCAN+rVV10", "starting_structure": "a measured one from the Crystallography Open Database"}, "values": {"mean_charges_e": {"C": 0.85, "H": 0.26, "O": -0.78, "N": -0.64}, "charges_of_unlike_sites_e": {"C1": 1.58, "C2": 0.04, "C3": 1.46, "C4": 0.66, "C5": 1.47, "C6": 1.05, "C7": 0.27, "H1": 0.61, "H2": 0.63, "H3": 0.51, "H4": 0.12, "H5": 0.51, "H6": 0.08, "H7": 0.06, "H8": 0.08, "O1": -1.25, "O2": -1.22, "O3": -0.45, "O4": -0.46, "O5": -0.52, "N1": -0.63, "N2": -1.25, "N3": -1.15, "N4": 0.4, "N5": -0.63, "N6": -0.67, "N7": -0.9, "N8": 0.35, "N9": -1.24}, "mean_basin_volumes_Å3": {"C": 7.6, "H": 4.8, "O": 17.8, "N": 12.1}}, "ground_state": {"method": "r²SCAN+rVV10", "program": "our DFT code", "energy_above_hull_meV_per_atom": 374, "magnetic_order": "none"}, "notes_on_the_results": {"notes": ["The basins leave out 2% of the cell, where the density is under 0.001 electrons per bohr³.", "The remaining notes are on the crystal's structure and ground state.", "Its volume ends 9% smaller than in the measured structure from which it began. The calculation leaves out thermal and zero-point expansion."]}, "run_times": {"this_property": ["Our DFT code, r²SCAN+rVV10 single point with Bader charges (66 atoms, 72 k-points): 52 s on 16 vCPUs (Intel Xeon)."]}}